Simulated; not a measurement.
{"material": "amorphous Sr₃₈Si₃₂Al₃₀ oxide", "family": "silicate glasses and oxynitrides", "design": {"base": "Si", "second": "Al", "second_percent": 30, "third": "Sr", "third_percent": 38, "fourth": null, "fourth_percent": 0, "nitrogen": 0}, "nominal_atomic_percent": {"Al": 12.15, "O": 59.51, "Si": 12.96, "Sr": 15.38}, "method": "One cell of this glass, which learned potentials quenched from the melt and DFT then relaxed. One cell's values scatter about the glass's. Springs kept the hot anions from pairing. So fast a quench leaves more disorder than a real glass has, and the composition may really crystallise or unmix. VASP then calculated the cells in r²SCAN+rVV10 at one k-point, without spin. A cell counts as relaxed if no force is over 0.15 eV/Å. A learned potential proposes how the ions follow a strain or a field, and directions in which it slides are pinned. That can leave one cell's modulus a fifth too high. The moduli are Voigt's averages, an upper bound. Neighbours are counted within 1.32 times the cation's usual distance to its three nearest anions, and their means are over the cations. The mean bond length averages each kind of bond's median. The formation energy is from the elements' crystals and molecules, whose runs had their own cutoff and k-meshes, with no correction. The electrons' responses are plain r²SCAN's. The spectrum is of independent electrons on a finer mesh, with the empty bands raised by HSE06's shift. Tauc's line is fitted where α is 30,000 to 200,000 per cm, and no gap is given where it ends well below the cells' lowest transitions. The index is at 633 nm, from ε∞ in a finite field, with that spectrum's dispersion.", "check_against_measurements": {"summary": "Against measurements on dense films and bulk glasses of oxides and oxynitrides, this method's mean error, and its root-mean-square error in a change, were: density 1% low and 5% (45 cases); Young's modulus 18% low and 21% (29 cases); index 1% high and 3% (34 cases); dielectric constant κ 3% low and 37% (76 cases); Tauc gap 13% low and 23% (31 cases, and 1 with no value). Over amorphous materials of all sorts, they were 1% high and 2% for 50 bond lengths, and 1% high and 13% for 53 coordination numbers. No formation energy or thermal conductivity was compared.", "properties": {"density": {"bar": "met", "least_change_taken_as_resolved": "12%"}, "Young's modulus": {"bar": "missed, with an error in a change of 21% (23% among films), against a bar of 11% and 64% for predicting no change", "least_change_taken_as_resolved": "26%"}, "refractive index": {"bar": "missed, with an error in a change of 4.1% among films, against a bar of 3.5% and 19% for predicting no change", "least_change_taken_as_resolved": "7%"}, "dielectric constant κ": {"bar": "missed, with an error in a change of 37% (45% among films), against a bar of 15% and 90% for predicting no change", "least_change_taken_as_resolved": "45%"}, "Tauc gap": {"bar": "missed, with an error in a change of 23%, against a bar of 9% and 39% for predicting no change", "least_change_taken_as_resolved": "26%"}, "mean bond length": {"bar": "missed, with an error in a change of 2.7% among films, against a bar of 2% and 22% for predicting no change", "least_change_taken_as_resolved": "4%"}, "mean coordination number": {"bar": "missed, with an error in a change of 13% (15% among films), against a bar of 10% and 69% for predicting no change", "least_change_taken_as_resolved": "17%"}}}, "atoms_in_the_cell": {"Al": 12, "O": 60, "Si": 13, "Sr": 16}, "density_g_per_cm3": 3.478, "youngs_modulus_gpa": 74.07, "mean_coordination": 5.122, "mean_bond_length_angstrom": 2.153, "formation_energy_ev_per_atom": -3.227, "bulk_modulus_gpa": 61.567, "shear_modulus_gpa": 28.5, "failures": [], "structure_from_the_learned_potential": {"cubic_cell_side_angstrom": 11.353, "positions_angstrom": {"Al": [[10.381, 9.851, 2.107], [9.774, 5.962, 8.953], [2.46, 8.128, 5.567], [9.587, 9.229, 8.08], [9.019, 1.205, 3.554], [10.392, 11.167, 10.48], [5.659, 9.351, 8.755], [5.151, 6.079, 1.379], [6.915, 10.041, 6.195], [0.805, 4.05, 10.036], [0.237, 1.3, 5.591], [2.546, 2.974, 4.541]], "O": [[1.289, 0.183, 4.672], [11.335, 5.564, 9.689], [4.212, 6.367, 2.821], [11.244, 6.714, 4.042], [2.744, 4.786, 4.364], [6.451, 0.345, 6.68], [9.515, 0.032, 2.401], [3.852, 2.385, 5.473], [0.567, 3.528, 0.31], [9.92, 5.277, 7.305], [4.88, 5.014, 8.94], [3.868, 8.866, 0.154], [7.268, 0.995, 3.824], [0.235, 3.748, 3.383], [7.188, 1.069, 9.129], [9.481, 4.477, 4.889], [7.818, 3.663, 6.838], [4.939, 10.965, 8.692], [5.994, 8.925, 7.137], [0.865, 10.394, 2.192], [2.5, 4.556, 9.817], [3.363, 0.349, 1.221], [9.458, 10.597, 9.126], [3.88, 5.837, 0.147], [0.67, 2.832, 8.788], [11.07, 9.036, 7.16], [2.424, 9.435, 6.772], [1.471, 7.208, 6.757], [0.651, 0.335, 9.903], [7.878, 6.292, 6.046], [4.669, 3.425, 11.021], [6.455, 9.393, 10.401], [6.28, 10.529, 1.956], [5.134, 2.305, 2.021], [2.501, 1.019, 8.233], [9.369, 7.703, 8.923], [9.805, 1.312, 11.15], [3.818, 7.11, 5.276], [6.043, 7.392, 0.64], [2.144, 9.09, 4.127], [8.542, 5.267, 9.987], [1.524, 8.813, 9.163], [6.371, 9.95, 4.539], [1.23, 2.759, 5.698], [9.934, 1.339, 5.039], [7.101, 2.62, 0.223], [9.774, 8.055, 2.207], [10.158, 9.863, 0.305], [9.201, 2.829, 2.777], [2.677, 2.264, 2.91], [0.605, 6.689, 1.44], [0.028, 0.803, 7.284], [4.874, 7.872, 9.364], [5.313, 5.043, 5.029], [9.769, 5.375, 2.345], [5.192, 2.231, 7.913], [8.554, 9.757, 6.686], [4.628, 0.351, 3.589], [10.785, 9.669, 4.027], [6.12, 4.679, 1.522]], "Si": [[6.262, 11.131, 3.42], [5.923, 0.848, 8.186], [5.255, 8.318, 10.906], [5.802, 3.241, 0.878], [10.024, 4.093, 3.391], [8.674, 4.926, 6.291], [1.217, 8.649, 7.614], [4.083, 5.776, 4.357], [0.933, 10.178, 3.822], [0.937, 1.24, 8.56], [10.759, 6.765, 2.508], [4.033, 4.755, 10.273], [3.899, 1.299, 2.372]], "Sr": [[3.94, 9.427, 2.406], [0.337, 1.472, 1.582], [2.905, 10.808, 10.242], [8.969, 0.981, 7.391], [1.921, 4.725, 1.918], [3.132, 3.288, 7.639], [5.685, 6.525, 7.037], [7.622, 0.232, 0.15], [8.576, 7.889, 11.248], [1.684, 7.119, 10.697], [9.509, 8.047, 5.139], [9.347, 3.675, 0.328], [0.496, 5.147, 5.742], [3.556, 0.101, 6.162], [6.139, 2.793, 5.222], [6.903, 3.607, 9.197]]}}, "structure_relaxed_by_dft": {"cubic_cell_side_angstrom": 11.335, "positions_angstrom": {"Al": [[10.372, 9.828, 2.098], [9.767, 5.965, 8.945], [2.45, 8.112, 5.585], [9.556, 9.221, 8.06], [9.004, 1.204, 3.532], [10.376, 11.146, 10.45], [5.628, 9.331, 8.731], [5.156, 6.075, 1.394], [6.884, 10.017, 6.169], [0.809, 4.068, 10.021], [0.229, 1.303, 5.584], [2.529, 2.971, 4.53]], "O": [[1.282, 0.189, 4.664], [11.327, 5.586, 9.686], [4.213, 6.362, 2.83], [11.24, 6.717, 4.052], [2.739, 4.776, 4.361], [6.42, 0.338, 6.652], [9.514, 0.03, 2.387], [3.843, 2.372, 5.448], [0.576, 3.531, 0.309], [9.917, 5.269, 7.307], [4.895, 5.01, 8.939], [3.847, 8.844, 0.157], [7.255, 0.983, 3.802], [0.253, 3.734, 3.38], [7.171, 1.062, 9.103], [9.487, 4.472, 4.89], [7.837, 3.626, 6.839], [4.914, 10.948, 8.666], [5.965, 8.906, 7.116], [0.877, 10.353, 2.19], [2.503, 4.559, 9.799], [3.342, 0.354, 1.207], [9.438, 10.594, 9.097], [3.889, 5.827, 0.162], [0.662, 2.852, 8.777], [11.037, 9.035, 7.14], [2.408, 9.431, 6.779], [1.464, 7.201, 6.788], [0.649, 0.357, 9.894], [7.866, 6.267, 6.045], [4.662, 3.413, 11.016], [6.437, 9.376, 10.367], [6.262, 10.502, 1.927], [5.135, 2.292, 2.03], [2.493, 1.033, 8.209], [9.34, 7.696, 8.901], [9.795, 1.311, 11.127], [3.805, 7.094, 5.288], [6.041, 7.384, 0.642], [2.14, 9.073, 4.143], [8.534, 5.273, 9.983], [1.489, 8.839, 9.174], [6.362, 9.912, 4.511], [1.226, 2.756, 5.699], [9.913, 1.339, 5.022], [7.098, 2.611, 0.217], [9.769, 8.041, 2.203], [10.154, 9.842, 0.295], [9.18, 2.831, 2.773], [2.668, 2.263, 2.9], [0.632, 6.681, 1.443], [0.01, 0.818, 7.277], [4.841, 7.854, 9.35], [5.308, 5.025, 5.038], [9.772, 5.371, 2.347], [5.187, 2.24, 7.889], [8.521, 9.744, 6.671], [4.614, 0.329, 3.574], [10.76, 9.657, 4.027], [6.12, 4.67, 1.535]], "Si": [[6.25, 11.1, 3.396], [5.9, 0.846, 8.161], [5.242, 8.305, 10.891], [5.802, 3.23, 0.887], [10.022, 4.083, 3.39], [8.675, 4.905, 6.291], [1.196, 8.655, 7.62], [4.078, 5.765, 4.364], [0.929, 10.156, 3.826], [0.929, 1.259, 8.545], [10.763, 6.758, 2.51], [4.036, 4.747, 10.266], [3.89, 1.294, 2.368]], "Sr": [[3.91, 9.398, 2.407], [0.381, 1.444, 1.527], [2.887, 10.797, 10.219], [8.934, 0.981, 7.352], [1.938, 4.708, 1.912], [3.141, 3.296, 7.613], [5.681, 6.504, 7.042], [7.611, 0.227, 0.129], [8.564, 7.847, 11.235], [1.727, 7.128, 10.684], [9.466, 8.033, 5.118], [9.34, 3.667, 0.333], [0.504, 5.145, 5.752], [3.548, 0.099, 6.142], [6.132, 2.779, 5.218], [6.901, 3.593, 9.187]]}}, "run_times": ["melt and quench on the learned potential PET-MAD-S 1.6 (with VASP's single points, to correct its pressure), 6 runs (99 to 101 atoms): 5,919 to 14,065 s each on 4 vCPUs (AMD EPYC).", "r²SCAN+rVV10 relaxation in VASP, 6 runs (99 to 101 atoms): 224 to 1,133 s each on 16 vCPUs (AMD EPYC, Intel Xeon).", "r²SCAN response to a field in VASP, 4 runs (99 to 101 atoms): 853 to 1,479 s each on 16 vCPUs (AMD EPYC, Intel Xeon).", "r²SCAN+rVV10 force constants in VASP, 4 runs (99 to 101 atoms): 476 to 714 s each on 16 vCPUs (AMD EPYC, Intel Xeon).", "r²SCAN+rVV10 elastic constants in VASP, 6 runs (99 to 101 atoms): 637 to 1,480 s each on 16 vCPUs (AMD EPYC, Intel Xeon).", "HSE06 levels in VASP, 4 runs (99 to 101 atoms): 204 to 291 s each on 16 vCPUs (AMD EPYC, Intel Xeon).", "r²SCAN optical spectrum in VASP, 4 runs (99 to 101 atoms): 618 to 727 s each on 16 vCPUs (AMD EPYC)."]}